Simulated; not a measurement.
{"step": "Si–Si + H₂ → Si–H + H–Si", "site": "a vacancy of O", "place": "5.5 Å into the amorphous SiO₂ from interface 2, the N face, (000-1), of GaN under SiO₂", "stack": "SiO₂ on the polar faces of GaN", "series": ["the step Si–Si + H₂ → Si–H + H–Si, at the O vacancy of amorphous SiO₂ in a stack of SiO₂ on the polar faces of GaN, by its depth at interface 2, the N face, (000-1), of GaN under SiO₂"], "model": "The clean cell has 266 atoms and is 11.5 × 11.5 Å in the plane. It repeats 12 Å of GaN and 13 Å of amorphous SiO₂, with no vacuum. In the plane the GaN has r²SCAN's lattice constant (a = 3.184 Å). The film is one small, fully bonded network of about 2.3 g/cm³, which stands in for the glass. Interface 1 has 12 Ga–O bonds to the film. Interface 2 has seven N–Si and four N–Ga bonds to the film, with four Ga atoms in the film beside it. Both faces' bonding was chosen by counting electrons, to fill every bond and to offset the crystal's polarisation. The cell has one threefold Ga atom and three threefold O atoms. The cell is one of 48 networks that were annealed by switching bonds under a model of springs, with six H atoms on chosen sorts of site. The learned potential PET-MAD relaxed the lowest, and r²SCAN chose among eight for a low energy, a clean gap, a small field in the channel and a usual density. The cell was aged until 47 anneals and pushes with PET-MAD proposed nothing that r²SCAN put 0.01 eV lower. r²SCAN then relaxed its atoms and its period. A real interface has many local structures, and this is only one.", "method": "Plane-wave PAW DFT in our DFT code, with waves that fade out about a cutoff of 510 eV and end at 561, the one k-point (¼, ¼, ¼) and 0.01 eV of Gaussian smearing. A model of springs sketched routes for this step, with its possible partners and the sides from which they meet. A learned potential followed those, and proposed 2 routes. The meta-GGA r²SCAN took a single point at each one's top, and relaxed the ends of the lowest 1, with all atoms free in a fixed lattice. It ran a climbing-image nudged elastic band of five inner images on 1 of them. The screened hybrid HSE06 then relaxed that route's ends and band again. The values in the double range-separated hybrid HISS are single points on HSE06's structures. The values in r²SCAN+rVV10 and the GGA RPBE are single points on r²SCAN's structures. The periodic images of each stage's fitted dipole are removed by this study's own model of layered dielectrics. Every functional's start, top and end were solved with a search for lower electronic states. This is one step at one site of one model, and another mechanism can be lower. The energies have no vibrations, tunnelling or temperature.", "known_errors": "Against 10 measured activation energies of H₂'s reaction with dangling bonds and of the H's loss, with zero-point terms, HSE06 was 0.35 eV off on average (16% of their size). That missed our marks, but beat predicting no change between like cases. The others' mean misses were: HISS 0.36 eV (17%), r²SCAN 0.39 eV (18%). At the Si and Ge of a channel, its barriers counted from H₂ in the gas were on average 0.33 eV too low (21%), and its energies to free an H atom 0.48 eV too high (18%). Some of the measured barriers count from H₂ dissolved in the oxide, which could move that first error by 0.1 eV (6%) either way. Those are all in Si, SiGe, SiC or SiO₂, and no other material's, passivant's or step's energy was checked. In 162 cases drawn at random, a wider search from another seed found a top over 0.1 eV lower in r²SCAN for 11, by up to 1.05 eV (65% of its barrier). In 124 cases, VASP's r²SCAN barrier on the same structures differed by 0.01 eV on average (0.9%). A site alone was relaxed once from the clean stack's structure, with no search for lower forms. ", "notes": ["In HSE06 and r²SCAN an atom over 5 Å away moves by over 0.4 Å between the ends, so the energies may include a change in the stack itself."], "conventions": "The reaction energy is the end's less the start's. Each is this route's own local minimum, with the reactants or the products side by side, and their lowest form can lie well under it. Atoms keep their numbers in the clean stack, but for added ones and the site's own H, which follow those, and z runs across the layers. Each near atom is given in one periodic image, so a bond may cross the cell's edge. An IAO charge is an atom's charge in our DFT code's intrinsic atomic orbitals.", "bonds_in_HSE06": {"broken": ["Si190–Si202", "H267–H268"], "formed": ["Ga136–O153", "Si190–H268", "Si202–H267"]}, "barrier_eV": {"HSE06": 1.92, "HISS": 2.15, "r²SCAN": 1.87, "r²SCAN+rVV10": 1.89, "RPBE": 1.72}, "reverse_barrier_eV": {"HSE06": 3.29, "HISS": 3.58, "r²SCAN": 3.23, "r²SCAN+rVV10": 3.2, "RPBE": 3.03}, "reaction_energy_eV": {"HSE06": -1.37, "HISS": -1.43, "r²SCAN": -1.35, "r²SCAN+rVV10": -1.31, "RPBE": -1.3}, "eV over the neutral site alone and H₂ in the gas": {"start": {"HSE06": 0.0, "HISS": -0.03, "r²SCAN": -0.07, "r²SCAN+rVV10": -0.16, "RPBE": 0.16}, "top": {"HSE06": 1.92, "HISS": 2.13, "r²SCAN": 1.8, "r²SCAN+rVV10": 1.73, "RPBE": 1.89}, "end": {"HSE06": -1.37, "HISS": -1.46, "r²SCAN": -1.42, "r²SCAN+rVV10": -1.47, "RPBE": -1.14}}, "agreement_of_the_functionals": {"spread_of_the_barrier": "0.43 eV, or 22% of HSE06's barrier", "all_give_the_reaction_energy_one_sign": true}, "paths": {"HSE06": {"distance_along_it_angstrom": [0.0, 1.84, 3.38, 5.28, 6.62, 8.55, 10.64], "uncorrected_energy_eV": [0.0, 0.08, 0.2, 0.43, 0.5, 1.92, -1.37], "lengths_angstrom": {"Ga136–O153": [2.86, 2.84, 2.84, 2.85, 2.28, 2.16, 2.08], "Si190–Si202": [2.48, 2.48, 2.48, 2.48, 2.51, 2.95, 3.82], "Si190–H268": [4.92, 3.77, 3.09, 2.49, 2.51, 2.05, 1.44], "Si202–H267": [3.84, 2.96, 2.87, 2.84, 2.77, 1.74, 1.46], "H267–H268": [0.75, 0.74, 0.74, 0.74, 0.74, 0.92, 1.99]}}, "r²SCAN": {"distance_along_it_angstrom": [0.0, 2.03, 3.59, 5.2, 6.42, 8.23, 10.33], "uncorrected_energy_eV": [0.0, 0.09, 0.19, 0.41, 0.5, 1.87, -1.35], "lengths_angstrom": {"Ga136–O153": [2.79, 2.75, 2.31, 2.25, 2.25, 2.16, 2.08], "Si190–Si202": [2.48, 2.48, 2.49, 2.5, 2.53, 2.94, 3.81], "Si190–H268": [4.98, 3.56, 3.1, 2.56, 2.41, 2.04, 1.44], "Si202–H267": [3.85, 3.03, 2.9, 2.85, 2.85, 1.76, 1.46], "H267–H268": [0.75, 0.74, 0.74, 0.74, 0.74, 0.93, 2.02]}}}, "hydrogen's_vibrations_in_r²SCAN": {"moving_atoms_with_all_others_held": ["H267", "H268"], "harmonic_modes_per_cm": {"start": [132, 162, 298, 338, 489, 4360], "top": ["984i", 295, 1010, 1037, 1768, 2177], "end": [789, 828, 887, 1004, 2295, 2443], "H₂ in the gas": [4437]}, "zero_point_energy_to_add_eV": {"barrier": {"H": 0.031, "D": 0.022}, "top_over_H₂_in_the_gas": {"H": 0.11, "D": 0.08}, "reverse_barrier": {"H": -0.121, "D": -0.086}, "reaction_energy": {"H": 0.153, "D": 0.108}}}, "rates": {"about": "Estimates as (kT/h) exp(−barrier/kT), with any zero-point term above, and with no entropy or tunnelling. They are for atoms that already lie as at that end, so the supply of a reactant isn't in them. A barrier under 0.15 eV has none, nor has a path with no top between its ends, or an end that is held or that lies over a dip. The isotope ratio is from the harmonic partition functions of the modes above. An error of 0.1 eV is a factor of 18 at 125 °C, and of 6 at 400 °C.", "forward at 125 °C": {"log10_per_second": {"HSE06": -11.8, "HISS": -14.7, "r²SCAN": -11.1, "r²SCAN+rVV10": -11.4, "RPBE": -9.2}, "spread_in_decades": 5.5, "rate_over_that_with_D_for_every_moving_H": 1.7}, "forward at 400 °C": {"log10_per_second": {"HSE06": -1.5, "HISS": -3.2, "r²SCAN": -1.1, "r²SCAN+rVV10": -1.2, "RPBE": 0.0}, "spread_in_decades": 3.2, "rate_over_that_with_D_for_every_moving_H": 1.8}, "reverse at 125 °C": {"log10_per_second": {"HSE06": -27.2, "HISS": -30.9, "r²SCAN": -26.4, "r²SCAN+rVV10": -26.1, "RPBE": -23.9}, "spread_in_decades": 7.0, "rate_over_that_with_D_for_every_moving_H": 2.7}, "reverse at 400 °C": {"log10_per_second": {"HSE06": -10.6, "HISS": -12.8, "r²SCAN": -10.1, "r²SCAN+rVV10": -9.9, "RPBE": -8.6}, "spread_in_decades": 4.2, "rate_over_that_with_D_for_every_moving_H": 1.9}}, "electrons_in_HSE06": {"gap of GaN, eV": 3.21, "start": {"iao_charges": {"H267": 0.01, "H268": 0.01, "Si190": 1.4, "Si202": 1.41}, "localised orbitals over the valence edge of GaN": [{"eV": 0.08, "spin": "both", "filling": 1.0, "largest_shares": {"Si190": 0.24, "Si202": 0.23, "O244": 0.11, "O252": 0.11}}]}, "top": {"iao_charges": {"H267": -0.03, "H268": 0.05, "Si190": 1.19, "Si202": 1.61}, "localised orbitals over the valence edge of GaN": [{"eV": 2.0, "spin": "both", "filling": 1.0, "largest_shares": {"Si190": 0.3, "H268": 0.16, "H267": 0.15, "O236": 0.07}}]}, "end": {"iao_charges": {"H267": -0.18, "H268": -0.22, "Si190": 1.62, "Si202": 1.58}, "localised orbitals over the valence edge of GaN": [{"eV": -0.55, "spin": "both", "filling": 1.0, "largest_shares": {"H267": 0.11, "H268": 0.07, "O248": 0.04, "N8": 0.03}}, {"eV": -0.53, "spin": "both", "filling": 1.0, "largest_shares": {"H267": 0.11, "H268": 0.07, "O248": 0.04, "O244": 0.02}}]}}, "ends_in_HSE06": {"start": [{"atom": "H267", "bonds_angstrom": {"H268": 0.747}}, {"atom": "H268", "bonds_angstrom": {"H267": 0.747}}, {"atom": "Si190", "bonds_angstrom": {"O264": 1.629, "O231": 1.631, "O236": 1.658, "Si202": 2.478}, "bond_angles_degrees": [103.8, 105.1, 105.4, 111.0, 113.6, 118.1]}, {"atom": "Si202", "bonds_angstrom": {"O248": 1.624, "O244": 1.629, "O252": 1.649, "Si190": 2.478}, "bond_angles_degrees": [98.1, 101.9, 102.4, 103.7, 118.3, 134.1]}], "end": [{"atom": "H267", "bonds_angstrom": {"Si202": 1.459}}, {"atom": "H268", "bonds_angstrom": {"Si190": 1.445}}, {"atom": "Si190", "bonds_angstrom": {"H268": 1.445, "O231": 1.613, "O264": 1.625, "O236": 1.642}, "bond_angles_degrees": [105.8, 106.6, 107.7, 108.0, 112.6, 115.9]}, {"atom": "Si202", "bonds_angstrom": {"H267": 1.459, "O244": 1.618, "O248": 1.629, "O252": 1.641}, "bond_angles_degrees": [106.3, 107.9, 108.2, 109.1, 110.8, 114.2]}]}, "near_atoms_in_HSE06_angstrom": {"start": {"H268": [2.48, 2.35, 2.22], "H267": [1.78, 2.6, 2.34], "Si202": [-0.93, 0.11, 1.24], "Si190": [0.46, -1.72, 0.31], "O244": [-0.23, 0.39, 2.68], "O231": [2.05, -1.35, 0.4], "O252": [-2.43, -0.56, 1.22], "O264": [0.25, -2.14, -1.25], "O248": [-1.19, 1.66, 0.81], "O227": [-1.8, 2.5, -1.45], "O245": [1.04, -0.49, -3.15], "O262": [1.31, 2.66, -1.58], "Si200": [-1.52, 3.02, 0.02], "O236": [0.05, -3.06, 1.19], "Si181": [0.71, -2.04, -2.79], "Si193": [-3.11, -2.02, 1.1], "O266": [-0.82, 1.26, -3.58], "O224": [-2.95, -2.63, -0.39], "Si186": [0.57, -0.24, 3.92], "Si194": [3.64, -1.41, 0.18], "O158": [1.05, -1.7, 3.52], "O212": [-2.37, -2.96, 2.18], "O215": [-0.23, 4.01, 0.04], "Si198": [-1.88, 2.35, -3.03], "Si183": [-1.05, -3.89, 2.06], "O256": [4.09, 2.61, 0.21], "O171": [1.77, 0.53, 4.69], "O232": [2.3, 4.65, -0.19], "O170": [0.6, 2.74, 4.68], "Si177": [3.84, 4.22, 0.18], "Ga169": [2.31, 2.3, 5.09], "O257": [4.33, 4.89, 1.57], "O172": [4.07, 2.71, 4.79], "O153": [-5.11, -1.72, -5.52], "Ga136": [-3.77, -0.02, -7.39]}, "top, those over 0.1 Å from the start": {"H268": [0.0, 0.0, 0.0], "H267": [-0.13, 0.89, -0.19], "Si202": [-0.98, 0.4, 1.26], "Si190": [0.57, -1.94, 0.34], "O244": [-0.03, 0.46, 2.55], "O231": [2.15, -1.48, 0.42], "O252": [-2.38, -0.4, 1.11], "O264": [0.44, -2.35, -1.26], "O248": [-1.48, 1.97, 1.21], "O227": [-1.65, 2.33, -1.3], "Si200": [-1.59, 3.13, 0.1], "O236": [0.3, -3.37, 1.18], "Si181": [0.88, -2.1, -2.78], "Si193": [-2.95, -1.93, 1.06], "O224": [-2.85, -2.5, -0.45], "O212": [-2.07, -2.77, 2.11], "Si198": [-1.82, 2.31, -2.89], "Si183": [-0.94, -3.93, 2.06], "O257": [4.27, 4.97, 1.6], "O153": [-4.83, -1.37, -5.68], "Ga136": [-3.87, -0.13, -7.17]}, "end, those over 0.1 Å from the start": {"H268": [-0.21, -1.33, 0.6], "H267": [-0.34, 0.61, 0.19], "Si202": [-1.17, 0.75, 1.38], "Si190": [0.74, -2.34, 0.2], "O244": [-0.21, 0.58, 2.68], "O231": [2.22, -1.72, 0.37], "O252": [-2.44, -0.28, 1.34], "O264": [0.54, -2.62, -1.38], "O248": [-1.72, 2.28, 1.37], "O227": [-1.65, 2.31, -1.22], "O245": [1.1, -0.58, -3.09], "O262": [1.27, 2.77, -1.55], "Si200": [-1.67, 3.25, 0.08], "O236": [0.41, -3.66, 1.12], "Si181": [0.97, -2.2, -2.89], "Si193": [-2.89, -1.82, 1.12], "O266": [-0.81, 1.13, -3.46], "O224": [-2.87, -2.24, -0.45], "Si194": [3.78, -1.42, 0.15], "O212": [-1.89, -2.73, 1.99], "O215": [-0.31, 4.15, 0.06], "Si198": [-1.8, 2.25, -2.82], "Si183": [-0.89, -4.0, 2.05], "O256": [4.01, 2.67, 0.27], "O232": [2.24, 4.73, -0.16], "O257": [4.22, 4.98, 1.59], "O153": [-4.75, -1.33, -5.71], "Ga136": [-3.87, -0.14, -7.16]}}, "run_times": ["r²SCAN relaxation in our DFT code (266 atoms): 59 s on 16 vCPUs (AMD EPYC).", "r²SCAN single point with a search for lower states in our DFT code, 5 runs (265 to 267 atoms): 203 to 493 s each on 16 vCPUs (AMD EPYC, Intel Xeon).", "sketches of the reaction's routes from a model of springs: 6 s on 2 vCPUs (Intel Xeon).", "searches for saddles and their ends with a learned potential, and not DFT (267 atoms): 75 s on one shared H100.", "r²SCAN single point in our DFT code, 2 runs (267 atoms): 44 to 79 s each on 16 vCPUs (AMD EPYC, Intel Xeon).", "r²SCAN relaxation of a reaction's end in our DFT code, 3 runs (265 to 267 atoms): 80 to 359 s each on 16 vCPUs (AMD EPYC, Intel Xeon).", "r²SCAN elastic band in our DFT code (267 atoms): 4,179 s on 16 vCPUs (Intel Xeon).", "HSE06 relaxation in our DFT code (266 atoms): 371 s on 16 vCPUs (AMD EPYC).", "HSE06 single point with a search for lower states in our DFT code (266 atoms): 41 s on one H200.", "HSE06 relaxation of a reaction's end in our DFT code, 2 runs (267 atoms): 495 to 523 s each on 16 vCPUs (Intel Xeon, Intel Xeon 6975P-C).", "HSE06 elastic band in our DFT code (267 atoms): 3,706 s on 32 vCPUs (AMD EPYC).", "HSE06 single point with a search for lower states in our DFT code, 4 runs (265 to 267 atoms): 39 to 43 s each on one H100.", "HSE06 relaxation of a reaction's end in our DFT code (265 atoms): 19 s on one H100.", "HISS single point with a search for lower states in our DFT code, 4 runs (265 to 267 atoms): 55 to 59 s each on one H100.", "HISS single point with a search for lower states in our DFT code (266 atoms): 93 s on one H200.", "RPBE single point with a search for lower states in our DFT code, 5 runs (265 to 267 atoms): 116 to 286 s each on 16 vCPUs (AMD EPYC, Intel Xeon).", "r²SCAN+rVV10 single point with a search for lower states in our DFT code, 5 runs (265 to 267 atoms): 145 to 287 s each on 16 vCPUs (AMD EPYC, Intel Xeon).", "r²SCAN displacements of hydrogen in our DFT code, 3 runs (267 atoms): 408 to 789 s each on 16 vCPUs (AMD EPYC, Intel Xeon)."]}